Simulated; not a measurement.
{"formula": "C13H6Br2ClN2O3Re", "space_group": "P-1", "property": "Bader charges", "method": {"name": "r²SCAN+rVV10, with Bader's analysis of the density", "program": "our DFT code", "known_error": "In our tests on over 100 crystals, our DFT code's and VASP's mean charges of an element differed by 0.01 e in the median, and by about 0.3 e at most, in perchlorates, where our DFT code's match a calculation with all the electrons."}, "notes": ["Sites are numbered by element in the order of the structure's list, and are given only where an element's atoms differ by 0.05 e or more.", "A Bader charge is not an oxidation state: in a salt it's usually smaller, and in an alloy it also counts how the atoms share the space.", "Our own script averages the atoms' charges, and gives any maximum of the density on a bond between two like atoms of a non-metal or metalloid to those atoms.", "The values leave out spin–orbit coupling.", "The remaining notes are on the crystal's structure and ground state.", "In a crystal of molecules, the gap in r²SCAN+rVV10 was typically 35 to 45% narrower than by G₀W₀ in our tests."], "structure": {"cell": {"a": 7.907, "b": 9.364, "c": 11.431, "alpha": 103.54, "beta": 105.93, "gamma": 96.69}, "sites": [["Re", "2i", 0.1936, 0.295, 0.192], ["C", "2i", 0.0249, 0.2779, 0.5896], ["C", "2i", 0.0562, 0.3031, 0.0296], ["C", "2i", 0.0424, 0.54, 0.6782], ["C", "2i", 0.1098, 0.4247, 0.6164], ["C", "2i", 0.1265, 0.7492, 0.374], ["C", "2i", 0.1119, 0.9436, 0.7999], ["C", "2i", 0.1247, 0.6973, 0.7089], ["C", "2i", 0.1902, 0.6306, 0.3142], ["C", "2i", 0.2489, 0.1083, 0.1182], ["C", "2i", 0.2653, 0.9959, 0.7742], ["C", "2i", 0.2762, 0.7446, 0.6783], ["C", "2i", 0.3483, 0.8956, 0.7111], ["C", "2i", 0.3991, 0.3981, 0.1682], ["O", "2i", 0.0272, 0.6905, 0.069], ["O", "2i", 0.2779, -0.007, 0.0741], ["O", "2i", 0.4791, 0.5375, 0.8481], ["N", "2i", 0.0435, 0.7973, 0.7685], ["N", "2i", 0.1066, 0.4888, 0.2878], ["H", "2i", 0.0767, 0.1874, 0.5415], ["H", "2i", 0.0429, 1.0199, 0.8469], ["H", "2i", 0.2275, 0.447, 0.5878], ["H", "2i", 0.3083, 0.6492, 0.2853], ["H", "2i", 0.3403, 0.6659, 0.6287], ["H", "2i", 0.4664, 0.9329, 0.6877], ["Br", "2i", 0.2418, 0.9474, 0.4017], ["Br", "2i", 0.3591, 0.2025, 0.8267], ["Cl", "2i", 0.3529, 0.2951, 0.4137]], "relaxed_in": "r²SCAN+rVV10", "starting_structure": "a measured one from the Crystallography Open Database"}, "values": {"mean_charges_e": {"Re": 1.55, "C": 0.36, "O": -1.21, "N": -1.32, "H": 0.12, "Br": -0.01, "Cl": -0.67}, "charges_of_unlike_sites_e": {"C1": 0.02, "C2": 0.87, "C3": 0.51, "C4": 0.01, "C5": -0.08, "C6": 0.6, "C7": 0.51, "C8": 0.61, "C9": 0.85, "C10": -0.08, "C11": 0.0, "C12": 0.03, "C13": 0.86}, "mean_basin_volumes_Å3": {"Re": 13.7, "C": 9.9, "O": 19.9, "N": 12.2, "H": 6.0, "Br": 36.3, "Cl": 32.1}}, "ground_state": {"method": "r²SCAN+rVV10", "program": "our DFT code", "energy_above_hull_meV_per_atom": 259, "magnetic_order": "none"}, "notes_on_the_results": {"notes": ["The basins leave out 5% of the cell, where the density is under 0.001 electrons per bohr³.", "The remaining notes are on the crystal's structure and ground state.", "Its volume ends 5% smaller than in the measured structure from which it began. The calculation leaves out thermal and zero-point expansion."]}, "run_times": {"this_property": ["Our DFT code, r²SCAN+rVV10 single point with Bader charges (56 atoms, 60 k-points): 28 s on 16 vCPUs (AMD EPYC)."]}}